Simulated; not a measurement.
{"formula": "Sc14HfTi", "space_group": "Amm2", "property": "plasma frequency and Fermi velocity", "method": {"name": "r²SCAN", "program": "The DFT code and BoltzTraP2 26.3.1", "known_error": "In our tests on 28 metals, its plasma frequencies missed the measured ones by 13% in the median and were mostly too high, most of all in the magnets Fe and FeSn, at 1.7 and 2.6 times the measured."}, "notes": ["BoltzTraP2 interpolated the bands from 1688 irreducible k-points. The sums over the Fermi surface are at 300 K, without spin–orbit coupling. The plasma frequency is Drude's, unscreened. All electrons are taken to have one mean free path λ, which isn't calculated. Correlations that make electrons heavier are left out.", "These are the figures of the magnetic order that is given, and can change much with that order.", "The remaining notes are on the crystal's structure and ground state.", "r²SCAN can give a metal moments that are too large, or that the real one lacks, and can choose the wrong order."], "structure": {"cell": {"a": 10.459, "b": 6.518, "c": 11.356}, "sites": [["Sc", "2a", 0, 0, 0], ["Sc", "2a", 0, 0, 0.5002], ["Sc", "4c", 0.2547, 0, 0.1648], ["Sc", "4c", 0.2579, 0, 0.6635], ["Sc", "4d", 0, 0.2495, 0.7501], ["Sc", "4e", 0.5, 0.2478, 0.251], ["Sc", "8f", 0.2599, 0.2486, 0.4185], ["Hf", "2b", 0.5, 0, 0.0018], ["Ti", "2b", 0.5, 0, 0.4994]], "relaxed_in": "r²SCAN", "starting_structure": "a calculated one from the Alexandria database"}, "values": {"plasma_frequency_eV": 1.87, "rms_fermi_velocity_1e5_m_per_s": 1.92, "resistivity_times_mean_free_path_1e-16_ohm_m2": 29.9, "lowest_plasma_frequency_eV": 1.85, "highest_plasma_frequency_eV": 1.92, "resistivity_times_mean_free_path_along_best_axis_1e-16_ohm_m2": 28.0, "resistivity_times_mean_free_path_along_worst_axis_1e-16_ohm_m2": 32.6, "spin_polarisation_of_current_percent": 36}, "ground_state": {"method": "r²SCAN", "program": "dft", "energy_above_hull_meV_per_atom": 31, "magnetic_order": "ferrimagnetic"}, "notes_on_the_results": {"notes": ["The plasma frequency is 1.92 eV along b, 1.85 along a and 1.85 along c, with a root mean square of 1.87.", "The resistivity times λ is 28.0 × 10⁻¹⁶ Ω m² along b, 29.4 along a and 32.6 along c, with a harmonic mean of 29.9.", "The mean plasma frequency is 1.55 eV for the majority spin and 1.06 eV for the minority spin, which add in squares. In these sums the two spins have 0.40 and 0.48 states per eV and atom, with root-mean-square velocities of 2.34 and 1.48 × 10⁵ m/s. With one relaxation time, the current's spin polarisation is 36%, in favour of the majority spin."]}, "run_times": {"this_property": ["r²SCAN single point with band energies, 12 runs (16 atoms, 600 k-points, spin-polarised): from 2.1 min (bands at 246 k-points) to 4.5 min (bands at 320 k-points) on 16 vCPUs (AMD EPYC), summing to 40 min.", "BoltzTraP2, band interpolation and Boltzmann transport, 5 runs (16 atoms): from 5 s (28 bands, 40 irreducible k-points) to 20 s (30 bands, 1,688 irreducible k-points) on 4 vCPUs (AMD EPYC), summing to 46 s.", "Together these used 11 vCPU-hours."]}}